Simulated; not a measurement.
{"formula": "Hf3Se", "space_group": "Cmcm", "property": "optical response and colour of a metal", "method": {"name": "r²SCAN", "program": "dft", "known_error": "In our tests on 21 metals, its reflectance near 633 nm missed the measured one by 4 percentage points in the median, but by 19 to 28 in copper, TiN and AuAl₂, and in an earlier test by 38 in VN."}, "notes": ["The spectrum is that of independent particles, without local fields or spin–orbit coupling. The free electrons' damping isn't calculated, but taken as 0.1 eV. The transitions between bands are smeared by 0.1 eV, and their lifetimes, which would smooth peaks and dips, are left out.", "A reflectance is a flat surface's at normal incidence, and the colour is that of its mirror reflection in daylight. They and ε are means over polarisations. The film is free-standing and has that mean ε, and the sunlight is AM1.5G. The sphere is far smaller than the wavelength, and a value for a range is a mean over photon energy.", "The lowest plasmon is taken as the first energy at which ε₁ rises through zero with an ε₂ under 2, or under 5 if that zero is sharp. The strongest peak of energy loss can lie far higher. Over 8 eV ε₁ often grazes zero, so the plasmon can be many eV wide, and another zero could have counted. Its energy hasn't been tested against measurement."], "structure": {"cell": {"a": 3.565, "b": 10.227, "c": 8.774}, "sites": [["Hf", "4c", 0, 0.0608, 0.25], ["Hf", "8f", 0, 0.3658, 0.0396], ["Se", "4c", 0, 0.7759, 0.25]], "relaxed_in": "r²SCAN", "starting_structure": "a calculated one from the Alexandria database"}, "values": {"unscreened_plasma_energy_of_free_electrons_eV": 3.0, "least_unscreened_plasma_energy_over_polarisations_eV": 2.56, "polarisation_of_plasmon_and_onset": "along a", "lowest_plasmon_eV": 19.44, "interband_onset_eV": null, "reflectance_percent": {"450 nm": 49, "550 nm": 55, "633 nm": 56, "650 nm": 57}, "permittivity_at_633_nm": {"ε1": 4.2, "ε2": 27}, "interband_ε2": {"0.5 eV": 51, "0.75 eV": 31, "1 eV": 33, "1.25 eV": 28, "1.5 eV": 24, "2 eV": 26, "3 eV": 15, "5 eV": 9.4}, "colour_CIELAB": {"L*": 79, "a*": -2, "b*": 5, "C*": 5}, "sunlight_absorbed_by_an_opaque_piece_percent": 45, "daylight_through_a_10_nm_film_percent": 18, "width_of_hyperbolic_range_eV": 0.0, "absorption_of_a_small_sphere_in_water_um2_per_um3": {"400 to 700 nm": 13, "700 to 1350 nm": 4.3}, "mean_interband_ε2_from_800_to_2500_nm": 31}, "ground_state": {"method": "r²SCAN", "program": "dft", "energy_above_hull_meV_per_atom": 64, "magnetic_order": "none"}, "notes_on_the_results": {"notes": ["The free electrons' plasma energy is 3.00 eV (3.4 along a, 2.9 along b and 2.6 along c). The plasmon is given for light polarised along a, where the crystal conducts best. That polarisation's ε₁ first rises through zero at 0.92 eV, but with an ε₂ of 33 that is too damped to count as a plasmon. The lowest zero that is sharp, or has little loss, is the plasmon at 19.44 eV.", "For light polarised along a, the ε₂ of the transitions between bands is already over 1 at 0.3 eV, the lowest energy that is looked at, so no onset is given. A clear window, in which it stays under 1 just above the plasmon, is looked for only where the plasmon lies under 5 eV.", "At 633 nm, by axis, ε is −1.1 + 23i along a, 9.7 + 33i along b and 4.1 + 24i along c. Depending on the polarisation, it reflects 57% along a, 58% along b and 54% along c, a contrast of 4 points.", "The absorption of a small sphere of it in water has no strong, clear peak between 0.5 and 5 eV, but rises to 51 μm² per μm³ by 5 eV. The sphere's plasmon needs ε₁ near −3.5 and a small ε₂.", "From 1.91 eV to 3.93 eV, ε₁ is negative for one polarisation and positive for another, and that is the widest of several such stretches. But to count as hyperbolic it has to be larger in size than ε₂ in both, and no such range is 0.05 eV wide. Within that stretch it comes nearest at 3.15 eV, where ε is 3.1 + 14i along a, −3.7 + 17i along b and 2.8 + 14i along c."]}, "run_times": {"this_property": ["r²SCAN single point with independent-particle optics (8 atoms, 432 k-points, 77 empty bands): 25 min on 16 vCPUs (AMD EPYC)."]}}